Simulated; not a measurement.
{"formula": "Hf2PdPt3", "space_group": "Pmc2_1", "property": "Bader charges", "method": {"name": "r²SCAN, with Bader's analysis of the density", "program": "our DFT code", "known_error": "In our tests on over 100 crystals, our DFT code's and VASP's mean charges of an element differed by 0.01 e in the median, and by about 0.3 e at most, in perchlorates, where our DFT code's match a calculation with all the electrons."}, "notes": ["Sites are numbered by element in the order of the structure's list, and are given only where an element's atoms differ by 0.05 e or more.", "A Bader charge is not an oxidation state: in a salt it's usually smaller, and in an alloy it also counts how the atoms share the space.", "Our own script averages the atoms' charges, and gives any maximum of the density on a bond between two like atoms of a non-metal or metalloid to those atoms.", "Electrons between the atoms, as in an electride, count as an atom's unless the density has a maximum there.", "The values leave out spin–orbit coupling."], "values": {"mean_charges_e": {"Hf": 1.9, "Pd": -0.6, "Pt": -1.07}, "charges_of_unlike_sites_e": {"Pt1": -1.09, "Pt2": -0.92, "Pt3": -1.2}, "mean_basin_volumes_Å3": {"Hf": 12.0, "Pd": 17.1, "Pt": 19.9}}, "structure": {"cell": {"a": 4.141, "b": 8.606, "c": 5.659}, "sites": [["Hf", "2a", 0, 0.1446, 0], ["Hf", "2b", 0.5, 0.3553, 0.3204], ["Pd", "2a", 0, 0.488, 0.0478], ["Pt", "2a", 0, 0.1806, 0.5056], ["Pt", "2b", 0.5, 0.0142, 0.2743], ["Pt", "2b", 0.5, 0.3235, 0.8163]], "relaxed_in": "r²SCAN", "starting_structure": "a calculated one from the Alexandria database"}, "ground_state": {"method": "r²SCAN", "program": "our DFT code", "energy_above_hull_meV_per_atom": 51, "magnetic_order": "none"}, "run_times": {"this_property": ["Our DFT code, r²SCAN single point with Bader charges (12 atoms, 432 k-points): 2.2 min on 4 vCPUs (Intel Xeon)."]}}